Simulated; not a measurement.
{"formula": "Mn(HF2)2", "space_group": "Fddd", "property": "magnetic ground state among collinear orders", "method": {"name": "r²SCAN+U (U = 1.7 eV on Mn)", "program": "dft", "known_error": "On oxides and halides with a U in our tests, it told rightly whether a magnet has a net moment or is an antiferromagnet in 158 of 184, missed measured ordered moments by 0.3 μB on average, and gave an order to 10 of 11 that really have none. Its competing phases and elements may have used any of our builds. Put on one zero, their energies agreed within 0.13 meV per atom in nine of ten, but about one magnetic run in fifty ended in another state."}, "notes": ["The moments are spins alone, and a site's is that within a sphere whose radius is about 0.4 of its atom's shortest bond.", "In our tests on five chlorides and bromides, the gap in r²SCAN with a U was up to 1.5 eV too narrow. We have tested no fluoride, whose gap may be several eV too narrow."], "caution": "Some of these results are doubtful; see the notes after them.", "structure": {"origin_choice": 2, "cell": {"a": 5.436, "b": 9.578, "c": 9.992}, "sites": [["Mn", "8a", 0.125, 0.125, 0.125], ["H", "16g", 0.125, 0.125, 0.5054], ["F", "32h", 0.0388, 0.3013, 0.9917]], "relaxed_in": "r²SCAN+U (U = 1.7 eV on Mn)", "starting_structure": "a calculated one, made by putting other elements into a structure from the Materials Project or the Crystallography Open Database and relaxing it with the learned potential PET-OMat"}, "values": {"magnetic_order": "antiferromagnetic", "kind_of_order_is_decided_in_this_method": true, "net_moment_μB_per_formula_unit": 0.0, "site_moments_μB": {"Mn": [4.38, -4.38]}, "list_of_orders": [{"order": "the ground state's order (spins opposed in all of the Mn–Mn pairs at 3.72 Å, none at 5.51 Å and none at 5.69 Å)", "energy_meV_per_magnetic_atom": -7.3}, {"order": "spins opposed in 3/4 of the Mn–Mn pairs at 3.72 Å, half at 5.51 Å and half at 5.69 Å", "energy_meV_per_magnetic_atom": -5.7}, {"order": "spins opposed in half of the Mn–Mn pairs at 3.72 Å, all at 5.51 Å and none at 5.69 Å", "energy_meV_per_magnetic_atom": -4.2}, {"order": "spins opposed in half of the Mn–Mn pairs at 3.72 Å, all at 5.51 Å and all at 5.69 Å", "energy_meV_per_magnetic_atom": -4.1}, {"order": "parallel spins", "energy_meV_per_magnetic_atom": 0}]}, "ground_state": {"method": "r²SCAN+U", "program": "dft", "energy_above_hull_meV_per_atom": 0}, "notes_on_the_results": {"notes": ["By their coarse meshes of k-points, the list's energies can be several meV off.", "Spins are opposed in all of the Mn–Mn pairs at 3.72 Å and in all at 5.35 Å. The spins form alternating (001) layers, 2.5 Å apart.", "This is the lowest state found from seven collinear starts. The list's distances and energies, per Mn, are from rougher runs with fewer k-points, on the structure relaxed from parallel spins. With the full k-points, and relaxed only where that promised a gain, this state lies 7.3 meV per Mn below parallel spins. Relaxing this order promised next to no gain, so its structure is the one to which the parallel start relaxed. The list leaves out further states, from −3.7 up."]}}